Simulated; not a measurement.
{"formula": "PuBr2", "space_group": "P-3m1", "property": "plasma frequency and Fermi velocity", "method": {"name": "r²SCAN+rVV10", "program": "The DFT code and BoltzTraP2 26.3.1", "known_error": "In our tests on 28 metals, its plasma frequencies missed the measured ones by 13% in the median and were mostly too high, most of all in the magnets Fe and FeSn, at 1.7 and 2.6 times the measured."}, "notes": ["BoltzTraP2 interpolated the bands from 724 irreducible k-points. The sums over the Fermi surface are at 300 K, without spin–orbit coupling. The plasma frequency is Drude's, unscreened. All electrons are taken to have one mean free path λ, which isn't calculated. Correlations that make electrons heavier are left out.", "In reality an actinide's 5f bands are much changed by spin–orbit coupling and by correlation, which are left out, so these figures are only a rough guide wherever those bands reach the Fermi level.", "These are the figures of the magnetic order that is given, and can change much with that order.", "The remaining notes are on the crystal's structure and ground state.", "A partly filled 5f shell has several states in r²SCAN, and a calculation can end in one that is up to 0.1 eV per atom above the lowest, with another gap and another ranking of the magnetic orders. In our tests, r²SCAN's volumes for metals with moments on plutonium ran from 6% too small to 10% too large. In our tests, r²SCAN put plutonium's dihalides, Pu₂Cl₅ and Pu₂Br₅ 50 to 150 meV per atom below mixtures of the metal and the trihalide. That is doubtful, since a study of the phase diagram of Pu and PuCl₃ found no lower chloride (Los Alamos report LADC-5728).", "The ground state's moments on plutonium are the spins alone, without the orbital moments that spin–orbit coupling brings. The real moments on plutonium, and their order, may be quite different, and in many such metals they vanish.", "DFT can miss strong correlation in the 5f bands of plutonium, so the real states at the Fermi level may be quite different.", "Without a U, r²SCAN+rVV10 can turn an insulating oxide or halide with moments into a metal.", "r²SCAN+rVV10 can give a metal moments that are too large, or that the real one lacks, and can choose the wrong order."], "caution": "The crystal's structure or ground state is in some doubt; see the notes after the results.", "values": {"plasma_frequency_eV": 0.59, "rms_fermi_velocity_1e5_m_per_s": 1.09, "resistivity_times_mean_free_path_1e-16_ohm_m2": 253, "lowest_plasma_frequency_eV": 0.4, "highest_plasma_frequency_eV": 0.66, "resistivity_times_mean_free_path_along_best_axis_1e-16_ohm_m2": 193, "resistivity_times_mean_free_path_along_worst_axis_1e-16_ohm_m2": 671, "spin_polarisation_of_current_percent": 100}, "structure": {"cell": {"a": 3.907, "c": 6.898}, "sites": [["Pu", "1a", 0, 0, 0], ["Br", "2d", "1/3", "2/3", 0.2762]], "relaxed_in": "r²SCAN+rVV10", "starting_structure": "a calculated one from the Alexandria database"}, "ground_state": {"method": "r²SCAN+rVV10", "program": "dft", "energy_above_hull_meV_per_atom": 37, "magnetic_order": "ferromagnetic", "kind_of_order_is_decided_in_this_method": false}, "notes_on_the_results": {"notes": ["The plasma frequency is 0.66 eV in the ab plane and 0.40 along c, with a root mean square of 0.59.", "The resistivity times λ is 193 × 10⁻¹⁶ Ω m² in the ab plane and 671 along c, with a harmonic mean of 253.", "The mean plasma frequency is 0.59 eV for the majority spin and 0.00 eV for the minority spin, which add in squares. In these sums the two spins have 0.34 and 0.00 states per eV and atom. With one relaxation time, the current's spin polarisation is 100%, in favour of the majority spin.", "The remaining notes are on the crystal's structure and ground state.", "The magnetic order is undecided, since the lowest states are too close to rank with confidence.", "Spin–orbit coupling takes the ground state's density of states at the Fermi level from 0.41 to 0.17 per eV per atom."]}, "run_times": {"this_property": ["r²SCAN+rVV10 single point with band energies, 5 runs (3 atoms, 2,890 k-points, spin-polarised): from 28 s to 50 s (both of those: bands at 320 k-points) on 16 vCPUs (Intel Xeon), summing to 3.2 min.", "BoltzTraP2, band interpolation and Boltzmann transport, 3 runs (3 atoms, 4 bands): from 3 s (294 irreducible k-points) to 5 s (724 irreducible k-points) on 4 vCPUs (AMD EPYC), summing to 12 s.", "Together these used 51 vCPU-minutes."]}}